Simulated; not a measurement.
{"series": "Grain boundaries in Ni (fcc): the misorientation of the (310) twin, on other planes through [001]", "what_changes": "the plane's inclination to (310)", "about": "These values are gathered from the members' own records, and the series may have further members that aren't given here. A pair of members is compared in the methods that have both. The methods disagree on it if two put it in opposite orders, each by more than any stated margin, and it's otherwise too close to tell if one is within that margin. Signs are counted likewise. A percentage is null where the mean size is within the margin. Agreement between methods doesn't show that they're right.", "quantities": [{"quantity": "the boundary's energy, in J/m²", "methods_and_checks": ["DFT at 0 K in the DFT code, on the lowest form that a search with potentials found, but for any that was set aside. The parted faces keep the boundary's repeat, with no larger reconstruction, and may keep part of the boundary. This sort missed its lab check, of clean boundaries in metals. The median of three of our higher-energy boundaries stood for a polycrystal. The energies were measured hot, and ours are at 0 K. Works of separation are unchecked."], "members": [{"member": "0.0°, Σ5 (310)[001] symmetric tilt boundary"}, {"member": "45.0°, Σ5 (210)[001] symmetric tilt boundary"}]}, {"quantity": "the work of separation, in J/m²", "methods_and_checks": ["DFT at 0 K in the DFT code, on the lowest form that a search with potentials found, but for any that was set aside. The parted faces keep the boundary's repeat, with no larger reconstruction, and may keep part of the boundary. This sort missed its lab check, of clean boundaries in metals. The median of three of our higher-energy boundaries stood for a polycrystal. The energies were measured hot, and ours are at 0 K. Works of separation are unchecked."], "members": [{"member": "0.0°, Σ5 (310)[001] symmetric tilt boundary"}, {"member": "45.0°, Σ5 (210)[001] symmetric tilt boundary"}]}, {"quantity": "the excess volume, in Å³/Å²", "methods_and_checks": ["DFT at 0 K in the DFT code, on the lowest form that a search with potentials found, but for any that was set aside. The parted faces keep the boundary's repeat, with no larger reconstruction, and may keep part of the boundary. This sort missed its lab check, of clean boundaries in metals. The median of three of our higher-energy boundaries stood for a polycrystal. The energies were measured hot, and ours are at 0 K. Works of separation are unchecked."], "members": [{"member": "0.0°, Σ5 (310)[001] symmetric tilt boundary"}, {"member": "45.0°, Σ5 (210)[001] symmetric tilt boundary"}]}]}